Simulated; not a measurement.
{"formula": "Ru2IrO6", "space_group": "P321", "property": "Mössbauer parameters", "of": {"nucleus": "99Ru"}, "method": {"name": "r²SCAN", "program": "dft", "known_error": "In our tests its isomer shifts missed 11 measured ones by 0.06 mm/s on average, of a range of 1.9."}, "notes": ["The parameters are for atoms at rest. Velocities are for the γ ray of 89.4 keV. The coupling is eQVzz, for the excited level's tabulated quadrupole moment Q of +231 mb (Stone, IAEA, INDC(NDS)-0833, 2021). A site's number counts its element's sites in the structure's order.", "The hyperfine field rests on the calculated magnetic order, leaves out its orbital and dipolar parts, which can be as large, and isn't given as a value. In our tests on two oxides, with parallel spins, it was 0.9 and 2.9 times the measured one.", "The isomer shift is against Ru metal, from the density at the nucleus by a straight line that is fitted to the measured shifts of 11 sites. Four of those are complex ions, which we calculated in salts of our own choice. We haven't compared this nucleus's calculated couplings with measured ones.", "Spin–orbit coupling is left out, which can move the gradients at and beside Ir. In our tests it moved some heavy elements' by next to nothing, and Bi's in Bi₂Se₃ by over half.", "The gradients are those of the magnetic state, whose order, uneven filling of the orbitals or slight distortion can give a site a gradient or an asymmetry that the structure's symmetry forbids.", "The gradient at Ru depends on how its open d shell is filled, which spin–orbit coupling, left out here, can change. In our tests on four salts of Fe with nearly degenerate d orbitals, the splittings were mostly 1.6 to 3 times too large.", "The remaining notes are on the crystal's structure and ground state.", "Without a U, r²SCAN can turn an insulating oxide or halide with moments into a metal.", "The magnetic orders were compared without spin–orbit coupling, which is strong on Ru, and can change which is lowest.", "r²SCAN can give a metal moments that are too large, or that the real one lacks, and can choose the wrong order."], "structure": {"cell": {"a": 8.675, "c": 4.314}, "sites": [["Ru", "3e", 0.3511, 0, 0], ["Ru", "3f", 0.6851, 0, 0.5], ["Ir", "1a", 0, 0, 0], ["Ir", "2d", "1/3", "2/3", 0.4932], ["O", "6g", 0.105, 0.2252, 0.2336], ["O", "6g", 0.1104, 0.5715, 0.2478], ["O", "6g", 0.2125, 0.4404, 0.7322]], "relaxed_in": "r²SCAN", "starting_structure": "a calculated one from the Alexandria database"}, "values": {"sites": {"Ru1": {"isomer_shift_mm_per_s": -0.33, "quadrupole_coupling_mm_per_s": 1.07, "Vzz_1e21_V_per_m2": 13.8, "asymmetry": 0.18, "Vzz_axis": "at 73° to its shortest bond (to O)", "contact_hyperfine_field_T": null}, "Ru2": {"isomer_shift_mm_per_s": -0.28, "quadrupole_coupling_mm_per_s": -0.3, "Vzz_1e21_V_per_m2": -3.94, "asymmetry": 0.72, "Vzz_axis": "at 57° to its shortest bond (to O)", "contact_hyperfine_field_T": null}}, "mean_isomer_shift_mm_per_s": -0.3}, "ground_state": {"method": "r²SCAN", "program": "dft", "energy_above_hull_meV_per_atom": 93, "magnetic_order": "ferrimagnetic"}, "notes_on_the_results": {"notes": ["At Ru1 the calculation gives a contact hyperfine field of +20.4 T, counted as positive along the crystal's net spin moment.", "At Ru2 the calculation gives a contact hyperfine field of −27.0 T, counted as positive along the crystal's net spin moment.", "By Löwdin's projections, Ru1's d orbitals hold 6.27 electrons, and dxy + dx²−y² − (dxz + dyz)/2 − dz² is +0.35, with z along the axis of Vzz; Ru2's d orbitals hold 6.24 electrons, and dxy + dx²−y² − (dxz + dyz)/2 − dz² is −0.01, with z along the axis of Vzz. These counts move charge from anions to cations, so they compare only between sites with like neighbours, and to about 0.03 electron. A positive imbalance makes Vzz more positive, but uneven p orbitals, which aren't counted, often outweigh it.", "The remaining notes are on the crystal's structure and ground state.", "Another structure of this formula, one from our own calculations in space group P4_2/mnm, lies 93 meV per atom below the crystal.", "Spin–orbit coupling takes the ground state's density of states at the Fermi level from 0.36 to 0.46 per eV per atom."]}, "run_times": {"this_property": ["r²SCAN single point with electric field gradients, 2 runs (27 atoms, spin-polarised): 69 s (250 k-points) and 1.7 min (360 k-points) on 16 vCPUs (AMD EPYC).", "r²SCAN single point (27 atoms, 360 k-points, spin-polarised): 2.1 min on 16 vCPUs (AMD EPYC).", "Together these used 79 vCPU-minutes."]}}